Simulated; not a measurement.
{"formula": "CoSe", "space_group": "P6_3/mmc", "property": "orbital make-up of the electronic states", "method": {"name": "r²SCAN, with Löwdin's projections of the states", "program": "our DFT code", "known_error": "In our tests on 61 crystals, our DFT code and VASP agreed within 0.05 eV on a centre and 1 point on a share nine times in ten, but another choice of orbitals often changes a share by 10 to 60% of itself, and typically moves a centre by 0.1 eV, or by 0.3 for an early metal's d and 0.7 for a metal's p."}, "notes": ["Our DFT code projects the states on free atoms' orbitals, made orthogonal by Löwdin's method, and our own script averages over energy, so counts and shares are approximate.", "A shell's centre is the mean energy of the middle 80% of its filled states, over all its element's atoms, and its marks are the means around their 10% and 90% points. Its count includes its share of the bonds, so a formally empty shell has one too.", "Energies are from the Fermi level, and states are counted down to −12 eV, or −17 for Se 4p. A shell may have gaps between its marks, so its centre is a mean and needn't be a level. Weight in a distant band can pull a mark far out, and the centre too.", "Densities of states are of both spins, and are converged to about 5%, except beside narrow peaks and in dips. Those at the Fermi level are averaged over about 0.1 eV, so beside a steep edge they take in its tail.", "The rest of the states lies in shells that aren't named, such as most elements' outer s, or in no orbital, as between the atoms. Most metals' empty p shells aren't projected on, so their neighbours' counts and shares take in part of that weight.", "These states are calculated without spin–orbit coupling, which would split Se 4p.", "The remaining notes are on the crystal's structure and ground state.", "A real form can lie above another if it is made at high pressure or temperature. DFT can also misrank two forms, as r²SCAN puts rutile above anatase, and hcp Co above bcc.", "A non-collinear magnetic order, of which none was calculated, may be lower.", "Without a U, r²SCAN can turn an insulating sulfide or selenide with moments into a metal, as r²SCAN did GaV₄S₈ in our tests, though most such metals had no gap in HSE06 either.", "r²SCAN can give a metal moments that are too large, or that the real one lacks, and can choose the wrong order."], "values": {"filled_shells": {"Co 3d": {"electrons_per_atom": 7.7, "centre_eV": -2.01, "lower_mark_eV": -4.4, "upper_mark_eV": -0.6}, "Se 4p": {"electrons_per_atom": 4.6, "centre_eV": -4.36, "lower_mark_eV": -6.6, "upper_mark_eV": -1.1}}, "states_at_the_fermi_level_per_eV_per_atom": 0.51, "mean_states_per_eV_per_atom_in_ranges_from_the_fermi_level": {"−1.5 to 0 eV": 1.24, "−0.3 to 0 eV": 0.7, "0 to 0.3 eV": 0.45, "0 to 1.5 eV": 0.5}, "shares_at_the_fermi_level_percent": {"Co 3d": 60, "Se 4p": 35, "the rest": 5}, "states_at_the_fermi_level_per_eV_per_atom_of_its_element": {"Co 3d": 0.61, "Se 4p": 0.35}}, "structure": {"cell": {"a": 3.737, "c": 5.175}, "sites": [["Co", "2a", 0, 0, 0], ["Se", "2c", "1/3", "2/3", 0.25]], "relaxed_in": "r²SCAN", "starting_structure": "a calculated one from the Materials Project"}, "ground_state": {"method": "r²SCAN", "program": "our DFT code", "energy_above_hull_meV_per_atom": 85, "magnetic_order": "ferromagnetic"}, "notes_on_the_results": {"notes": ["Within 1.5 eV of the Fermi level the density of states, per eV and atom and averaged over about 0.1 eV, is highest (2.24) at −1.05 eV. It stays above half of that from −1.63 to −0.58 eV. Within 1.5 eV of the Fermi level it is lowest (0.35) at +0.75 eV.", "The remaining notes are on the crystal's structure and ground state.", "The crystal lies 85 meV per atom above another structure of this formula, one built by analogy with a form of MnSe, in space group F-43m."]}, "run_times": {"this_property": ["Our DFT code, r²SCAN single point with density of states (4 atoms, 847 k-points, 5,200-point k-mesh for the density of states, spin-polarised): 33 s on 4 vCPUs (AMD EPYC)."]}}